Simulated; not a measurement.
{"formula": "Ba2Pt3ZnSn4", "space_group": "P-4m2", "property": "Bader charges", "method": {"name": "r²SCAN, with Bader's analysis of the density", "program": "our DFT code", "known_error": "In our tests on over 100 crystals, our DFT code's and VASP's mean charges of an element differed by 0.01 e in the median, and by about 0.3 e at most, in perchlorates, where our DFT code's match a calculation with all the electrons."}, "notes": ["Sites are numbered by element in the order of the structure's list, and are given only where an element's atoms differ by 0.05 e or more.", "A Bader charge is not an oxidation state: in a salt it's usually smaller, and in an alloy it also counts how the atoms share the space.", "Our own script averages the atoms' charges, and gives any maximum of the density on a bond between two like atoms of a non-metal or metalloid to those atoms.", "Electrons between the atoms, as in an electride, count as an atom's unless the density has a maximum there.", "The values leave out spin–orbit coupling."], "values": {"mean_charges_e": {"Ba": 1.29, "Pt": -1.28, "Zn": -0.02, "Sn": 0.32}, "charges_of_unlike_sites_e": {"Pt1": -1.14, "Pt2": -1.35, "Sn1": 0.53, "Sn2": 0.52, "Sn3": 0.12}, "mean_basin_volumes_Å3": {"Ba": 25.8, "Pt": 27.6, "Zn": 18.4, "Sn": 22.9}}, "structure": {"cell": {"a": 4.747, "c": 10.837}, "sites": [["Ba", "2g", 0, 0.5, 0.2451], ["Pt", "1a", 0, 0, 0], ["Pt", "2g", 0, 0.5, 0.6217], ["Zn", "1b", 0.5, 0.5, 0], ["Sn", "1c", 0.5, 0.5, 0.5], ["Sn", "1d", 0, 0, 0.5], ["Sn", "2g", 0, 0.5, 0.872]], "relaxed_in": "r²SCAN", "starting_structure": "a calculated one from the Alexandria database"}, "ground_state": {"method": "r²SCAN", "program": "our DFT code", "energy_above_hull_meV_per_atom": 16, "magnetic_order": "none"}, "run_times": {"this_property": ["Our DFT code, r²SCAN single point with Bader charges (10 atoms, 384 k-points): 35 s on 4 vCPUs (AMD EPYC)."]}}